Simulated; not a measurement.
{"formula": "C12H6Li2O4", "space_group": "P2_1/c", "property": "relaxed structure and formation energy", "method": {"name": "r²SCAN+rVV10", "program": "dft", "known_error": "On molecular and organic crystals with hydrogen in our tests, none with a Hubbard U, it put 14 formation energies 0.1 eV per atom below their measured enthalpies, and made volumes 5% too small, on average. Its competing phases and elements may have used any of our builds. Put on one zero, their energies agreed within 0.13 meV per atom in nine of ten, but about one magnetic run in fifty ended in another state."}, "notes": ["The hull is built from a list of measured and predicted phases of these elements, in the same method. Most of those were relaxed by a learned potential and then loosely by DFT, which in a few left the potential's cell as it was.", "The formation energy leaves out zero-point energy, which matters with so much hydrogen.", "An organic compound can lie far above the hull and still keep, since its bonds change only over high barriers.", "The groups are judged by their atoms' distances, and leave out bonds to metals.", "A label such as H1 counts that element's sites, in the structure's order.", "The formation energy is relative to bcc Li, H₂ molecules, graphite and O₂ molecules.", "Our list of phases has no other structure of this formula, so none was compared.", "The gap in r²SCAN+rVV10 is typically 20 to 30% too narrow, by our tests."], "caution": "Some of these results are doubtful; see the notes after them.", "values": {"formation_energy_eV_per_atom": -0.56, "energy_above_hull_meV_per_atom": 140, "cohesive_energy_eV_per_atom": 5.61, "band_gap_eV": 2.64, "gap_is_direct": false, "least_direct_gap_eV": 2.66, "density_g_per_cm3": 1.69, "volume_Å3_per_atom": 9.32, "magnetic_order": "none", "covalent_groups_of_non_metals_per_formula_unit": {"C12H6O4": 1}, "dimensions_of_bonding": 3, "is_polar": false, "nearest_neighbours_Å": {"H–C": 1.08, "C–O": 1.26, "C–C": 1.37, "Li–O": 1.94}, "neighbours": {"Li": "4 O at 1.94 to 1.99 Å [LiO₄, with angles of 92 to 131°]", "H1, H2 and H3": "1 C at 1.08 Å", "C1": "2 O at 1.26 and 1.27 Å (124° apart) and 1 C at 1.50 Å", "C2 and C6": "3 C at 1.38 to 1.50 Å", "C3, C4 and C5": "1 H at 1.08 Å and 2 C at 1.37 to 1.41 Å (C–C–C 120 to 121°)", "O1 and O2": "1 C at 1.26 to 1.27 Å and 2 Li at 1.94 to 1.99 Å"}, "shortest_distances_of_other_pairs_Å": {"Li–Li": 2.71}, "lowest_mixture_of_other_formulas": [{"formula": "C", "share_of_atoms": 0.417}, {"formula": "Li2CO3", "space_group": "C2/c", "share_of_atoms": 0.25, "formation_energy_eV_per_atom": -2.05, "structure_is_from": "the Materials Project"}, {"formula": "CH4", "space_group": "I-43m", "share_of_atoms": 0.208, "formation_energy_eV_per_atom": -0.258, "structure_is_from": "the Materials Project"}, {"formula": "H2O", "space_group": "R-3", "share_of_atoms": 0.125, "formation_energy_eV_per_atom": -1.067, "structure_is_from": "the Materials Project"}], "energy_above_that_mixture_meV_per_atom": 140}, "measured": ["Measured at 298 K: a = 10.302 Å, b = 5.345 Å, c = 8.662 Å and β = 98.66° (Banerjee et al., Crystal Growth & Design, 2009; COD 4509412). The relaxed volume is 5.1% smaller. In the measured cell, the relaxed fractional coordinates put every atom but H within 0.05 Å of its measured place, and every H within 0.19 Å. A measured place of H is often rough, above all where it was found with X-rays, which hardly see H and put it too near the atom that it is bonded to.", "Measured: volume 9.82 Å³/atom (298 K, diffraction)."], "structure": {"cell": {"a": 10.192, "b": 5.347, "c": 8.355, "beta": 100.76}, "sites": [["Li", "4e", 0.014, 0.1144, 0.147], ["H", "4e", 0.2732, 0.1774, 0.208], ["H", "4e", 0.2979, 0.6449, 0.4416], ["H", "4e", 0.497, 0.0545, 0.1673], ["C", "4e", 0.1401, 0.611, 0.1127], ["C", "4e", 0.2713, 0.5258, 0.0759], ["C", "4e", 0.3281, 0.2032, 0.6391], ["C", "4e", 0.3415, 0.6792, 0.9892], ["C", "4e", 0.4533, 0.2288, 0.1177], ["C", "4e", 0.4711, 0.6146, 0.9668], ["O", "4e", 0.0776, 0.0351, 0.6913], ["O", "4e", 0.1005, 0.6716, 0.5683]], "relaxed_in": "r²SCAN+rVV10", "before_relaxation": {"source": "a measured one from the Crystallography Open Database", "space_group": "P2_1/c", "cell": {"a": 10.302, "b": 5.345, "c": 8.662, "beta": 98.66}, "sites": [["Li", "4e", 0.0109, 0.1149, 0.145], ["H", "4e", 0.2815, 0.2005, 0.1999], ["H", "4e", 0.3043, 0.6765, 0.446], ["H", "4e", 0.4885, 0.0857, 0.1627], ["C", "4e", 0.1397, 0.6128, 0.1117], ["C", "4e", 0.2721, 0.5288, 0.0771], ["C", "4e", 0.3289, 0.197, 0.6419], ["C", "4e", 0.3422, 0.6774, 0.9902], ["C", "4e", 0.4531, 0.2348, 0.12], ["C", "4e", 0.4719, 0.6126, 0.9665], ["O", "4e", 0.0781, 0.032, 0.6912], ["O", "4e", 0.099, 0.6735, 0.5649]]}}, "notes_on_the_results": {"notes": ["DFT reaches this structure both by itself and after a learned potential has taken the relaxation's first steps. No distortion of lower symmetry was looked for, except any that an order of spins or orbitals brings, so the crystal may be unstable against one.", "Its volume ends 5% smaller than in the measured structure from which it began.", "Through its 4 O, Li shares an edge with 1 Li, and corners with 2 Li (Li–O–Li 109°). That count leaves out C.", "The relaxed crystal is itself among the listed phases, and the Materials Project or the COD lists a sample in its space group.", "No moments survive from a start with parallel spins.", "The band gap is indirect, from the zone-boundary point k = (0.5, 0.5, −0.5) to a point near k = (0.5, 0.37, −0.02). The least direct gap lies at the zone-boundary point k = (0.5, 0.5, −0.5). Here k is in the reciprocal axes of the conventional cell."]}, "run_times": {"relaxation_and_ground_state": ["The learned potential PET-MAD, first guess at the structure, which DFT may not use (48 atoms): 24 s on 4 vCPUs (AMD EPYC).", "r²SCAN+rVV10 single point, 3 runs (48 atoms): from 10 s (24 k-points, spin-polarised) to 15 s (96 k-points) on 16 vCPUs (AMD EPYC), summing to 37 s.", "r²SCAN+rVV10 relaxation, 3 runs (48 atoms): from 10 s (24 k-points, 2 steps) to 20 s (24 k-points, 9 steps) on 16 vCPUs (AMD EPYC), summing to 41 s.", "r²SCAN+rVV10 single point with band energies, 3 runs (48 atoms, 24 k-points): from 11 s (bands at 30 k-points) to 14 s (bands at 74 k-points) on 16 vCPUs (AMD EPYC), summing to 37 s.", "Together these used 32 vCPU-minutes."]}}